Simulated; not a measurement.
{"formula": "Ta2Ru5B2As", "space_group": "P4/mbm", "property": "optical response and colour of a metal", "method": {"name": "r²SCAN", "program": "dft", "known_error": "In our tests on 21 metals, its reflectance near 633 nm missed the measured one by 4 percentage points in the median, but by 19 to 28 in copper, TiN and AuAl₂, and in an earlier test by 38 in VN."}, "notes": ["The spectrum is that of independent particles, without local fields or spin–orbit coupling. The free electrons' damping isn't calculated, but taken as 0.1 eV. The transitions between bands are smeared by 0.1 eV, and their lifetimes, which would smooth peaks and dips, are left out.", "A reflectance is a flat surface's at normal incidence, and the colour is that of its mirror reflection in daylight. They and ε are means over polarisations. The film is free-standing and has that mean ε, and the sunlight is AM1.5G. The sphere is far smaller than the wavelength, and a value for a range is a mean over photon energy.", "The lowest plasmon is taken as the first energy at which ε₁ rises through zero with an ε₂ under 2, or under 5 if that zero is sharp."], "structure": {"cell": {"a": 9.268, "c": 2.96}, "sites": [["Ta", "4g", 0.1755, 0.6755, 0], ["Ru", "2c", 0, 0.5, 0.5], ["Ru", "8j", 0.0693, 0.2129, 0.5], ["B", "4g", 0.376, 0.876, 0], ["As", "2a", 0, 0, 0]], "relaxed_in": "r²SCAN", "starting_structure": "a guess, made by putting other elements into another crystal's structure, and relaxing or resizing it with learned potentials"}, "values": {"unscreened_plasma_energy_of_free_electrons_eV": 3.36, "least_unscreened_plasma_energy_over_polarisations_eV": 2.2, "polarisation_of_plasmon_and_onset": "along c", "lowest_plasmon_eV": null, "interband_onset_eV": null, "reflectance_percent": {"450 nm": 52, "550 nm": 53, "633 nm": 52, "650 nm": 52}, "permittivity_at_633_nm": {"ε1": 20, "ε2": 25}, "interband_ε2": {"0.5 eV": 17, "0.75 eV": 9.1, "1 eV": 23, "1.25 eV": 19, "1.5 eV": 22, "2 eV": 26, "3 eV": 24, "5 eV": 17}, "colour_CIELAB": {"L*": 78, "a*": 0, "b*": 0, "C*": 0}, "sunlight_absorbed_by_an_opaque_piece_percent": 47, "daylight_through_a_10_nm_film_percent": 16, "width_of_hyperbolic_range_eV": 0.02, "absorption_of_a_small_sphere_in_water_um2_per_um3": {"400 to 700 nm": 7.3, "700 to 1350 nm": 2.9}, "mean_interband_ε2_from_800_to_2500_nm": 18}, "ground_state": {"method": "r²SCAN", "program": "dft", "energy_above_hull_meV_per_atom": 0, "magnetic_order": "none"}, "notes_on_the_results": {"notes": ["The free electrons' plasma energy is 3.36 eV (2.2 across c and 4.9 along c). The plasmon is given for light polarised along c, where the crystal conducts best. That polarisation's ε₁ first rises through zero at 0.71 eV, but with an ε₂ of 11 that is too damped to count as a plasmon. That polarisation has no plasmon up to 24 eV.", "Up to 8 eV, the mean ε₂ of the transitions between bands has local peaks of 18 at 0.5 eV and 27 at 2.1 eV. For light polarised along c, the ε₂ of the transitions between bands is already over 1 at 0.3 eV, the lowest energy that is looked at, so no onset is given.", "At 633 nm, depending on the polarisation, it reflects 55% across c and 48% along c, a contrast of 7 points.", "The absorption of a small sphere of it in water has no strong, clear peak between 0.5 and 5 eV, but rises to 33 μm² per μm³ by 5 eV. The sphere's plasmon needs ε₁ near −3.5 and a small ε₂.", "From 3.91 eV to 4.94 eV, ε₁ is negative for one polarisation and positive for another, and that is the widest of several such stretches. But to count as hyperbolic it has to be larger in size than ε₂ in both, and no such range is 0.05 eV wide. Within that stretch it comes nearest at 4.43 eV, where ε is −1.9 + 16i across c and 1.8 + 16i along c."]}, "run_times": {"this_property": ["r²SCAN single point with independent-particle optics (20 atoms, 256 k-points, 281 bands, k·p interpolation between the k-points): 13 min on 4 vCPUs (Intel Xeon)."]}}